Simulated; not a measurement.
{"formula": "CaAgScSe3", "space_group": "P2_1/m", "property": "elastic stiffness", "method": {"name": "r²SCAN, from the stresses under strains of about 1% with the atoms relaxed, at 0 K", "program": "dft", "known_error": "In our tests of r²SCAN on semiconductors and insulators without moments, the bulk modulus was typically 6% from the measured one (167 crystals), and the shear modulus 4%, mostly too high (57)."}, "notes": ["The constants are the independent ones, in Voigt's notation, with x along a and y in the plane of a and b.", "The remaining notes are on the crystal's structure and ground state.", "r²SCAN puts Cu's and Ag's filled d levels too high, so such a compound's gap is typically 0.6 to 1.1 eV too narrow, and can close."], "structure": {"cell": {"a": 7.721, "b": 3.967, "c": 9.338, "beta": 105.1}, "sites": [["Ag", "2e", 0.0975, 0.25, 0.0887], ["Ca", "2e", 0.2277, 0.25, 0.7718], ["Sc", "2e", 0.6819, 0.25, 0.6636], ["Se", "2e", 0.0803, 0.25, 0.3604], ["Se", "2e", 0.5696, 0.25, 0.3603], ["Se", "2e", 0.7033, 0.25, 0.9683]], "relaxed_in": "r²SCAN", "starting_structure": "a calculated one from the Open Quantum Materials Database"}, "values": {"bulk_modulus_GPa": null, "shear_modulus_GPa": null, "young_modulus_GPa": null, "poisson_ratio": null, "elastically_stable": null, "elastic_constants_GPa": {"C11": 67.7, "C12": 28.9, "C13": 52.9, "C22": 115, "C23": 41.6, "C33": 64.9, "C44": 29.6, "C55": 20.4, "C66": 35.5, "C15": -13.5, "C25": 2.7, "C35": 12.1, "C46": 1.0}, "density_g_per_cm3": 5.17}, "ground_state": {"method": "r²SCAN", "program": "dft", "energy_above_hull_meV_per_atom": 50, "magnetic_order": "none"}, "notes_on_the_results": {"notes": ["No moduli are given, since by these constants a strain in the proportions ε₁ = −0.9, ε₂ = −0.1, ε₃ = 1, ε₅ = −1.1 lowers the energy. That strain keeps the symmetry, and the relaxation was free to follow it, so the energy is nearly flat along it, or this cell lies between two wells. It doesn't show that the structure type is unstable."]}, "run_times": {"this_property": ["r²SCAN relaxation in a fixed cell for the elastic constants, 9 runs (12 atoms, 192 k-points): from 20 s (3 steps) to 51 s (5 steps) on 16 vCPUs (AMD EPYC), summing to 5.7 min.", "r²SCAN single point for the elastic constants (12 atoms, 192 k-points): 12 s on 16 vCPUs (AMD EPYC).", "Together these used 95 vCPU-minutes."]}}